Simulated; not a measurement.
{"formula": "ZrPd", "space_group": "Cmcm", "property": "relaxed structure and ground state", "method": {"name": "SCAN", "program": "VASP 6.6.1", "in_general": "The crystal is relaxed with density functional theory in VASP, a plane-wave PAW code, using SCAN, a meta-GGA functional, with spin. DFT starts from a learned potential's guess (PET-MAD or PET-OMat) where that lies near the starting structure, and from the starting structure too where the guess goes far. A few collinear magnetic orders are tried wherever a moment survives, and the relaxation keeps the starting symmetry unless such an order lowers it. All this is at 0 K, for perfectly ordered crystals, without zero-point energy, spin–orbit coupling, a Hubbard U or long-range dispersion forces. VASP gives the energies, forces and stresses, and our own optimiser moves the atoms and the cell, with the stress corrected for the finite cutoff."}, "values": {"volume_Å3_per_atom": 18.86, "density_g_per_cm3": 8.7, "formation_energy_eV_per_atom": -0.794, "band_gap_eV": 0.0, "magnetic_order": "none"}, "structure": {"cell": {"a": 3.378, "b": 10.363, "c": 4.31}, "sites": [["Zr", "4c", 0, 0.1402, 0.25], ["Pd", "4c", 0, 0.4106, 0.25]], "relaxed_in": "SCAN", "starting_structure": "a calculated one from the Materials Project", "before_relaxation": {"space_group": "Cmcm", "cell": {"a": 3.377, "b": 10.417, "c": 4.333}, "sites": [["Zr", "4c", 0, 0.1408, 0.25], ["Pd", "4c", 0, 0.4108, 0.25]]}}, "notes_on_the_results": {"notes": ["Relaxed ZrPd: space group Cmcm, 4 atoms in the primitive cell, 18.86 Å³ per atom, 8.70 g/cm³", "Neighbours: Zr has 7 Pd (4 at 2.79, 1 at 2.80 and 2 at 2.92 Å) and 8 Zr (2 at 3.38, 4 at 3.56 and 2 at 3.62 Å). Pd has 7 Zr (4 at 2.79, 1 at 2.80 and 2 at 2.92 Å) and 2 Pd at 2.84 Å.", "Formation energy: −0.794 eV per atom, from ω-Zr (space group P6/mmm; SCAN puts this form 15 meV per atom lower than hcp Zr) and fcc Pd (space group Fm-3m, ferromagnetic in SCAN, unlike the real metal).", "Magnetism: no moments. No lower state came from starting with parallel spins.", "Band gap (SCAN): none, so it is a metal. The density of states at the Fermi level, averaged over about 0.1 eV, is 0.50 per eV per atom."]}, "run_times": {"this_calculation": ["VASP, SCAN single point, 3 runs (4 atoms, light settings): from 53 s (320 k-points) to 30 min (320 k-points, spin-polarised) on 4 vCPUs (Intel Xeon), summing to 45 min.", "The learned potential PET-OMat, finite-difference Hessian to precondition DFT's relaxation, 2 runs (4 atoms): 8 to 11 s each on 4 vCPUs (Intel Xeon).", "VASP, SCAN relaxation, 2 runs (4 atoms): 3.7 min (270 k-points, 6 steps) and 8.7 min (1,536 k-points, 5 steps) on 16 vCPUs (AMD EPYC).", "VASP, SCAN single point with band energies (4 atoms, 576 k-points, bands at 256 k-points): 4.4 min on 16 vCPUs (AMD EPYC).", "Together these used 7.5 vCPU-hours."]}}